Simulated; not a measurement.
{"formula": "PdRh2Te2", "space_group": "Ibam", "property": "plasma frequency and Fermi velocity", "method": {"name": "r²SCAN", "program": "The DFT code and BoltzTraP2 26.3.1", "known_error": "In our tests on 28 metals, its plasma frequencies missed the measured ones by 13% in the median and were mostly too high, most of all in the magnets Fe and FeSn, at 1.7 and 2.6 times the measured."}, "notes": ["BoltzTraP2 interpolated the bands from 188 irreducible k-points. The sums over the Fermi surface are at 300 K, without spin–orbit coupling. The plasma frequency is Drude's, unscreened. All electrons are taken to have one mean free path λ, which isn't calculated. Correlations that make electrons heavier are left out."], "values": {"plasma_frequency_eV": 2.97, "rms_fermi_velocity_1e5_m_per_s": 4.73, "resistivity_times_mean_free_path_1e-16_ohm_m2": 28.2, "lowest_plasma_frequency_eV": 2.61, "highest_plasma_frequency_eV": 3.29, "resistivity_times_mean_free_path_along_best_axis_1e-16_ohm_m2": 22.0, "resistivity_times_mean_free_path_along_worst_axis_1e-16_ohm_m2": 38.0}, "structure": {"cell": {"a": 6.61, "b": 10.762, "c": 5.254}, "sites": [["Pd", "4a", 0, 0, 0.25], ["Rh", "8j", 0.1304, 0.3898, 0], ["Te", "8j", 0.2474, 0.6506, 0]], "relaxed_in": "r²SCAN", "starting_structure": "a calculated one from the Alexandria database"}, "ground_state": {"method": "r²SCAN", "program": "dft", "energy_above_hull_meV_per_atom": 45, "magnetic_order": "none"}, "notes_on_the_results": {"notes": ["The plasma frequency is 3.29 eV along c, 2.96 along b and 2.61 along a, with a root mean square of 2.97. On their own k-mesh, these sums have 0.28 states per eV and atom at the Fermi level.", "The resistivity times λ is 22.0 × 10⁻¹⁶ Ω m² along c, 28.7 along b and 38.0 along a, with a harmonic mean of 28.2."]}, "run_times": {"this_property": ["r²SCAN single point with band energies, 3 runs (10 atoms, 240 k-points): from 10 s (bands at 77 k-points) to 21 s (bands at 320 k-points) on 16 vCPUs (AMD EPYC), summing to 45 s.", "BoltzTraP2, band interpolation and Boltzmann transport, 2 runs (10 atoms, 6 bands): 4 s (77 irreducible k-points) and 4 s (188 irreducible k-points) on 4 vCPUs (AMD EPYC).", "Together these used 13 vCPU-minutes."]}}